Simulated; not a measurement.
{"formula": "SrCaFe2As2F2", "space_group": "P4mm", "property": "electronic permittivity and Born charges", "method": {"name": "HSE06 perturbation theory, with the ions held, on the structure from r²SCAN, in its magnetic order and averaged over that order's domains", "program": "dft", "known_error": "In our tests of HSE06 on 15 magnetic insulators, beside four in which it gave no value or didn't finish, the electronic permittivity was typically 6% from the measured one, and no crystal's mean error was much over 10%, except in two compounds of Eu, whose values were 20 and 51% too high."}, "notes": ["The indices and the reflectance, at normal incidence, hold well below the gap and above the vibrations, and the polarisability is by Clausius and Mossotti's relation. A single permittivity is a mean over directions, and the single index and the reflectance follow from the mean electronic permittivity. The principal indices are listed lowest first, and the birefringence is their spread.", "Tensors have x along a and y in the plane of a and b, and a Born tensor is that of the atom at its site's listed position, with a row for each direction of the field. An element's sites are numbered in the structure's order.", "The structure's stability wasn't tested in HSE06.", "The remaining notes are on the crystal's structure and ground state.", "In square sheets of Fe in tetrahedra, r²SCAN gives moments that are too large, and often a gap. Real crystals with such sheets are mostly metals, with smaller moments or, as in FeSe and LiFeAs, no magnetic order.", "r²SCAN can choose the wrong magnetic order, or give one to a crystal that really has none."], "caution": "Some of these results are doubtful; see the notes after them.", "structure": {"cell": {"a": 3.978, "c": 8.791}, "sites": [["Sr", "1a", 0, 0, 0], ["Ca", "1b", 0.5, 0.5, 0.3082], ["Fe", "2c", 0.5, 0, 0.6487], ["As", "1a", 0, 0, 0.488], ["As", "1b", 0.5, 0.5, 0.811], ["F", "2c", 0.5, 0, 0.1664]], "relaxed_in": "r²SCAN", "starting_structure": "a calculated one from the Open Quantum Materials Database"}, "values": {"electronic_permittivity": 50.9, "refractive_index": 7.14, "principal_refractive_indices": [2.115, 8.613, 8.613], "birefringence": 6.498, "reflectance_below_the_gap": 0.569, "electronic_polarisability_Å3_per_formula_unit": 31.3, "electronic_permittivity_tensor": [[74.2, 0, 0], [0, 74.2, 0], [0, 0, 4.47]], "born_charges_e": [{"site": "Sr", "mean": 4.15, "tensor": [[4.46, 0, 0], [0, 4.46, 0], [0, 0, 3.52]]}, {"site": "Ca", "mean": 3.73, "tensor": [[3.88, 0, 0], [0, 3.88, 0], [0, 0, 3.42]]}, {"site": "Fe", "mean": -8.23, "tensor": [[-11.94, 0, 0], [0, -12.81, 0], [0, 0, 0.06]]}, {"site": "As1", "mean": 5.95, "tensor": [[9.43, 0, 0], [0, 9.43, 0], [0, 0, -1.01]]}, {"site": "As2", "mean": 6.4, "tensor": [[10.17, 0, 0], [0, 10.17, 0], [0, 0, -1.14]]}, {"site": "F", "mean": -1.88, "tensor": [[-1.75, 0, 0], [0, -1.45, 0], [0, 0, -2.46]]}]}, "ground_state": {"method": "r²SCAN", "program": "dft", "energy_above_hull_meV_per_atom": 4, "magnetic_order": "antiferromagnetic"}, "notes_on_the_results": {"notes": ["Those differ slightly, which adds to the error of any difference between the runs, and can by itself fail a check.", "For one entry of the Born tensor of the site Fe, r²SCAN gives 0.54 e and HSE06 gives −12.81 e. So large a difference is rare in our runs, and either calculation's Born charges may be far off, as may any figure that rests on them.", "The field's first k-mesh was too coarse, so HSE06's response is from a finer one.", "Where the gap without exact exchange is narrow or closed, as it is here, HSE06's electronic permittivity can be far off.", "The remaining notes are on the crystal's structure and ground state.", "In its magnetic order, a distortion strains the crystal by up to 1.5%, which is averaged out in the structure that is given."]}, "run_times": {"this_property": ["HSE06 single point (16 atoms, 32 k-points, spin-polarised): 49 s on 16 vCPUs (AMD EPYC).", "HSE06 DFPT permittivity and Born charges with their ground state (16 atoms, 32 k-points, spin-polarised): 73 min on 32 vCPUs (AMD EPYC).", "PBEsol+U single point, 5 runs (16 atoms, spin-polarised): from 15 s (32 k-points) to 28 s (147 k-points) on 4 vCPUs (AMD EPYC), summing to 1.8 min.", "PBEsol+U search for the lowest filling of the orbitals (16 atoms, 9 k-points, spin-polarised, light settings): 28 s on 4 vCPUs (AMD EPYC).", "PBEsol+U single point with band energies, 3 runs (16 atoms, 147 k-points, spin-polarised): from 18 s (bands at 45 k-points) to 48 s (bands at 95 k-points) on 16 vCPUs (AMD EPYC), summing to 93 s.", "HSE06 DFPT permittivity and Born charges with their ground state (16 atoms, 144 k-points, further k-points of its own for the field's response, spin-polarised): 23 min on 32 vCPUs (AMD EPYC).", "Together these used 52 vCPU-hours."]}}